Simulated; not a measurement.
{"formula": "Ti3Te", "space_group": "Pm-3m", "property": "electric field gradients and quadrupole couplings", "method": {"name": "r²SCAN", "program": "dft", "known_error": "In our tests on 74 crystals, none a known magnet or with a U, 83 quadrupole couplings lay typically 10% from the measured ones, but small ones can be far off, and in four salts with nearly degenerate d orbitals Fe's Mössbauer splittings were mostly 1.6 to 3 times too large."}, "notes": ["The gradients are for atoms at rest. Vzz is the tensor's principal value of largest size. A coupling is the size of eQVzz/h, for the isotope's tabulated quadrupole moment Q (Stone, IAEA, INDC(NDS)-0833, 2021).", "Spin–orbit coupling is left out, which can move the gradients at and beside Te. In our tests it moved some heavy elements' by next to nothing, and Bi's in Bi₂Se₃ by over half.", "The gradients are those of the magnetic state, whose order, uneven filling of the orbitals or slight distortion can give a site a gradient or an asymmetry that the structure's symmetry forbids. Where it makes a site's atoms differ, the largest is given. An NQR line leaves out the hyperfine field of that order, which would split it."], "caution": "Some of these results are doubtful; see the notes after them.", "structure": {"cell": {"a": 4.138}, "sites": [["Ti", "3c", 0, 0.5, 0.5], ["Te", "1a", 0, 0, 0]], "relaxed_in": "r²SCAN", "starting_structure": "a calculated one from the Open Quantum Materials Database"}, "values": {"sites": {"Ti": {"Vzz_1e21_V_per_m2": -8.58, "asymmetry": 0.04, "Vzz_axis": "along ⟨100⟩", "isotope": "49Ti", "quadrupole_coupling_size_MHz": 51.3, "highest_NQR_line_MHz": 11.0}, "Te": {"Vzz_1e21_V_per_m2": -0.11, "asymmetry": 0.0}}}, "ground_state": {"method": "r²SCAN", "program": "dft", "energy_above_hull_meV_per_atom": 114, "magnetic_order": "antiferromagnetic"}, "notes_on_the_results": {"notes": ["Among the atoms of Ti, Vzz lies along 3 different directions.", "At Te, a coarser mesh of k-points may change the gradient by up to a quarter, or by 0.04 × 10²¹ V/m² where it is small.", "The remaining notes are on the crystal's structure and ground state.", "Another structure of this formula, one built by analogy with a form of Zr₃Te, in space group I-4, lies 89 meV per atom below the crystal.", "DFT often gives a metal weak moments that the real one lacks, so this one's may not be real."]}, "run_times": {"this_property": ["r²SCAN single point with electric field gradients, 2 runs (8 atoms, spin-polarised): 25 s (11×11×11 k-mesh) and 73 s (14×14×14 k-mesh) on 16 vCPUs."]}}